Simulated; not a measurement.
{"fragment": "SiCl2", "formula": "SiCl2", "face": "Mo(111)", "about": "Part of a network of reactions for the thermal atomic layer deposition of Mo on itself. The slab was cut from the crystal at rev-vdW-DF2's lattice (a = 3.149 Å), and is 9.7 Å thick, with its lowest 50% of atoms held. In rev-vdW-DF2 its surface energy is 8% above that of the lowest face that was tried, (110). In rev-vdW-DF2's tests of this slab with Cl, CO and an adatom, a finer k-mesh than the energies' moved an energy of adsorption by up to 0.03 eV (1.5%), a wider cell (where the site was the same) by 0.010 eV (0.6%), and more held layers by 0.06 eV (3.7%), where the percentages are of those energies' mean size.", "method": "Plane-wave PAW DFT. rev-vdW-DF2 made the structures and vibrations, from starts that learned potentials proposed, and r²SCAN+rVV10, optB88-vdW and RPBE are single points on those structures. optB88-vdW is close kin to rev-vdW-DF2, so their agreement shows little, and RPBE has no dispersion, so it binds large fragments too weakly. A star marks what is adsorbed. Each fragment is alone in its cell on a clean face, where a film that grows is crowded and rough. Energies are electronic, with no zero-point energy unless they say so. The slab is Mo84, with its lowest 42 atoms held, in a cell of 1.20 nm² by 25 Å, with a dipole correction. Its k-mesh is 2×2 shifted for structures and 3×3 shifted for energies, which are extrapolated from a Gaussian smearing of 0.2 eV. Each energy had a search for lower electronic states. rev-vdW-DF2's also tested for a magnet, and the other methods have spin only where it found one. Free molecules and solids were relaxed in rev-vdW-DF2 too, in cells and meshes of their own, and each method has one cutoff for them and the slab. Atoms count as bonded within 1.22 times the sum of their covalent radii plus 0.1 Å, and hollows of different stacking aren't told apart. Wavenumbers are with the slab held still, so by the reduced mass the stretch of a bond to one of its atoms is too low, by up to about half where that atom is much the lighter.", "search": "The learned potential PET-MAD relaxed 112 starts, which were made by docking it at random sites. It then tried 64 changes to the lowest. Another learned potential relaxed 144 more starts. DFT relaxed 2 of the proposed structures.", "known_errors": ["Against 9 binding energies of H, O and small molecules on Ru, Rh and Ir, derived from measurements, the mean absolute error was 0.33 eV (29% of the mean size) in rev-vdW-DF2, 0.49 (43%) in r²SCAN+rVV10, 0.33 (29%) in optB88-vdW and 0.29 (25%) in RPBE. In rev-vdW-DF2, all of them were too strong. RPBE's error is mostly that of NH₃ and two alkanes, which it binds too weakly or not at all. In rev-vdW-DF2, 7 differences between them of over 0.2 eV (0.61 on average) were 25% off, and 100% had the right sign. So rev-vdW-DF2 missed our pass mark (0.2 eV and 25%, with differences under 50% off and 85% right in sign). Trends between faces are barely tested. No measured case had a halogen, a precursor or a large ligand, or was on Mo or a compound.", "A random 75 early fragments were searched again, about three times as hard and from another seed. In rev-vdW-DF2 that found a state over 0.1 eV lower (3% of a mean formation energy) in 6 of them, by at most 0.8 eV. The larger ones among them had had about 50 to 65 starts on PET-MAD, where later ones have 112."], "first_starts_that_became_something_else_on_PET-MAD": {"2 Cl* + Si*": 95}, "adsorption_energy_eV": {"reaction": "SiCl2(g) → SiCl2*", "rev-vdW-DF2": -3.43, "r²SCAN+rVV10": -3.86, "optB88-vdW": -3.4, "RPBE": -2.62, "range": "1.24 eV, 37% of their mean size (0.46 eV without RPBE)", "signs": "agree"}, "formation_energy_eV": {"reaction": "2 HCl(g) + SiH4(g) → SiCl2* + 3 H2(g)", "rev-vdW-DF2": -3.62, "r²SCAN+rVV10": -3.77, "optB88-vdW": -3.66, "RPBE": -2.7, "range": "1.07 eV, 31% of their mean size (0.15 eV without RPBE)", "signs": "agree"}, "desorption": {"about": "Whole, by detailed balance with an ideal gas, assuming that every collision sticks with no barrier, on 15 sites a nm². It may react sooner. The adsorbate's atoms vibrate harmonically on a rigid slab, with imaginary modes and those under 50 cm⁻¹ raised to that, which understates the entropy of what is loosely bound.", "°C": [200, 300, 400], "rev-vdW-DF2_zero_point_change_on_adsorbing_eV": 0.03, "free_energy_of_adsorption_at_10_Pa_eV": {"rev-vdW-DF2": [-2.13, -1.88, -1.63], "r²SCAN+rVV10": [-2.56, -2.31, -2.05], "optB88-vdW": [-2.11, -1.86, -1.6], "RPBE": [-1.32, -1.07, -0.82]}, "log10_rate_constant_per_s": {"rev-vdW-DF2": [-18.8, -12.6, -8.3], "r²SCAN+rVV10": [-23.4, -16.4, -11.5], "optB88-vdW": [-18.6, -12.4, -8.2], "RPBE": [-10.2, -5.5, -2.3], "range": [13.2, 10.9, 9.2], "range_without_RPBE": [4.8, 4.0, 3.3]}}, "in_rev-vdW-DF2": {"bonded": "Cl to 1 Mo (×2); Si to 4 Mo", "bonds_to_the_slab_Å": {"Cl1–Mo(s)": [2.52], "Si2–Mo(s)": [2.44, 2.59, 3.17, 3.18], "Cl3–Mo(s)": [2.53]}, "own_bonds_Å": {"Cl1–Si2": 2.3, "Si2–Cl3": 2.3}, "bader_charge_e": -0.7, "bader_charges_e": {"Cl1": -0.67, "Si2": 0.64, "Cl3": -0.67}, "work_function_eV": {"clean": 4.27, "with_it": 4.51}, "d_band_centre_of_the_bonded_atoms_when_clean_eV": -0.12, "largest_move_of_a_slab_atom_Å": 0.13, "wavenumbers_cm-1": "38 73 81 138 156 190 259 283 336", "structure_Å": "Cl1 0.00 0.00 2.53; Si2 2.08 -0.25 1.58; Cl3 2.61 -2.27 2.53; Mo(s) -0.74 -0.17 0.12; Mo(s) 1.74 -0.67 -0.80; Mo(s) 2.58 -3.03 0.12; Mo(s) 3.48 1.35 0.10"}, "doubts": ["Some of these results are doubtful; see the notes after them."], "notes_on_the_results": {"doubts": ["In DFT 1 of its 2 starts didn't stay whole, and the lowest of those became 2 Cl* + Si*, so this minimum may be a high and short-lived one, whose energy is no guide to how strongly the face binds it."]}, "run_times": ["a search for a fragment's poses with the learned potential PET-MAD (87 atoms): 747 s on 16 vCPUs (Intel Xeon).", "relaxations with a learned potential, and not DFT (87 atoms): 25 s on one shared H100.", "rev-vdW-DF2 relaxation of a slab, 3 runs (84 to 87 atoms): 71 to 428 s each on 16 vCPUs (Intel Xeon).", "rev-vdW-DF2 single point on a slab, with a search for lower electronic states, 3 runs (84 to 87 atoms): 55 to 1,437 s each on 16 vCPUs (AMD EPYC, Intel Xeon).", "r²SCAN+rVV10 single point on a slab, with a search for lower electronic states, 2 runs (84 to 87 atoms): 183 to 306 s each on 16 vCPUs (AMD EPYC).", "optB88-vdW single point on a slab, with a search for lower electronic states, 2 runs (84 to 87 atoms): 81 to 100 s each on 16 vCPUs (AMD EPYC, Intel Xeon).", "RPBE single point on a slab, with a search for lower electronic states, 2 runs (84 to 87 atoms): 111 to 168 s each on 16 vCPUs (Intel Xeon).", "rev-vdW-DF2 force constants of an adsorbate by finite differences in the DFT code (87 atoms): 794 s on 16 vCPUs (Intel Xeon)."]}